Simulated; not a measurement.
{"step": "RhCp(CO)2* + H* → Rh(CO)2* + CpH*", "covered_by": "H*, 8 in the cell, or 5.1 a nm²", "abbreviations": {"CpH": "cyclopentadiene, C5H6", "Cp": "cyclopentadienyl, C5H5"}, "face": "Rh(111)", "about": "Part of a network of reactions for the thermal atomic layer deposition of Rh on itself. The slab was cut from the crystal at rev-vdW-DF2's lattice (a = 3.811 Å), and is 6.6 Å thick, with its lowest 50% of atoms held. In rev-vdW-DF2's tests of this slab with Cl, CO and an adatom, a finer k-mesh than the energies' moved an energy of adsorption by up to 0.01 eV (0.6%), a wider cell (where the site was the same) by 0.04 eV (2.1%), and more held layers by 0.06 eV (3.0%), where the percentages are of those energies' mean size. The clean slab has no moment in rev-vdW-DF2, but r²SCAN+rVV10 has a magnetic state that is 3 meV an atom lower, which isn't used.", "method": "Plane-wave PAW DFT in our DFT code. rev-vdW-DF2 made the structures and vibrations, from starts that learned potentials proposed, and r²SCAN+rVV10, optB88-vdW and RPBE are single points on those structures. optB88-vdW is close kin to rev-vdW-DF2, so their agreement shows little. RPBE has no dispersion, so it binds large fragments too weakly, to the slab and to each other. A star marks what is adsorbed. Energies are electronic, with no zero-point energy unless they say so. PET-MAD ran with D3 dispersion. The slab is Rh100, with its lowest 50 atoms held, in a cell of 1.57 nm² by 25 Å, with a dipole correction. Its k-mesh is 2×2 shifted for structures and 3×3 for energies, which are extrapolated from a Gaussian smearing of 0.2 eV. Each energy had a search for lower electronic states. rev-vdW-DF2's also tested for a magnet, and the other methods have spin only where it found one. In a bond or a structure the slab's atoms are marked (s) and the layer's (l), and z is from the slab's highest atom under the layer alone. Atoms count as bonded within 1.22 times the sum of their covalent radii plus 0.1 Å, and hollows of different stacking aren't told apart. Wavenumbers are with the slab held still, so by the reduced mass the stretch of a bond to one of its atoms is too low, by up to about half where that atom is much the lighter. The layer is held still too, so the stretch of a heavy atom's bond to one of its light atoms can be several times too low. The layer's copies are spectators, and whatever the equation names is added to them. Every structure has that same count, which stay whole on the slab but are arranged anew, and its energy is taken against the layer alone, as its own search arranged it, which needn't be the lowest way. What is added can squeeze the spectators into the rest of a small cell, which can cost more than on a wide face at this coverage. Only a metal atom that is added, bare or in a complex, may bond to spectators, and not if one of its ligands is their like. Any other bond to one counts as another species, and so as another step. Whether such a layer would form, or last at a process's temperature, isn't tested here. Each reactant and product is at its lowest found, in a cell of its own with the whole layer. But RhCp(CO)2* was sought by landing the free molecule, so a lower form may lie behind a barrier. A path may pass through such a form, and the values still count from the given one.", "the_layer_alone_in_rev-vdW-DF2": {"copies_by_their_bonds": {"H to 3 Rh": 8}}, "search": "The learned potential PET-MAD began 64 scans, and refined the lowest. DFT tried 3 of its lowest paths, and a lower one may exist. Moves between sites, of the spectators too, are taken to be faster than the step.", "known_errors": ["Against 15 barriers of small molecules on Ru, Rh, Ir and NiAl, derived from measurements (three are those of functionals that match molecular beams, one of them RPBE), the mean absolute error was 0.41 eV (46% of the mean size) in rev-vdW-DF2, 0.50 (55%) in r²SCAN+rVV10, 0.35 (39%) in optB88-vdW and 0.16 (18%) in RPBE. On average rev-vdW-DF2 put the 7 from the gas 0.56 eV (77%) too low, the 5 splittings on the surface 0.29 eV (31%) too low and the 3 recombinations 0.28 eV (22%) too high. In rev-vdW-DF2, 29 differences between them of over 0.2 eV (0.87 on average) were 58% off, and 86% had the right sign. So rev-vdW-DF2 missed our pass mark (0.2 eV and 25%, with differences under 50% off and 85% right in sign). RPBE met it. Trends between faces are barely tested. No measured case had a halogen, a precursor or a large ligand, or was on Mo or a silicide.", "In all 26 whole reactions that were checked against tabulated enthalpies (of metal halides, carbonyls and RuO₄), all four methods put the way from the gaseous precursor to the film too far uphill, by a mean 1.6 to 1.9 eV a molecule (47% to 57% of the mean size). Their spread doesn't show this error, and how it's shared among the steps is unknown.", "That check is of clean faces. Among spectators only two values were checked, water's binding among O on Ru and CO's barrier to burning among O on Rh (with 0.44 of a layer, against the measured 0.5), and the mean absolute error was 0.18 eV (20% of the mean size) in rev-vdW-DF2, 0.33 (37%) in r²SCAN+rVV10, 0.18 (21%) in optB88-vdW and 0.27 (30%) in RPBE. These are too few for a pass.", "A lower arrangement may exist. A fragment that is no step's reactant has seldom had such a start.", "Of 161 random states and tops on covered faces, a search twice as long from another seed found one lower by over 0.1 eV for 29 (18%), by 1.12 eV at most, and only a higher one for 25. It found one for 1 of the 2 that had none.", "In 14 random cases with no spin in the narrower cells, VASP's r²SCAN+rVV10 gave the saddles' heights over their two ends within 0.008 eV of this program's on average (1.0% of their mean size), and 0.04 eV at worst."], "outcome": "On the lowest proposed path DFT couldn't converge this step's saddle, so the barrier is only an estimate, which may be too high or too low. The top is no stationary point: DFT relaxed it with its reacting coordinates held where PET-MAD's path was highest, and with springs on any other bond within the adsorbate that was about to part. Its distances from the slab were held too, as a first relaxation slid away from that point or was otherwise unsound. ", "in_rev-vdW-DF2": {"apart": {"RhCp(CO)2*": "Rh to 3 Rh; C to 1 Rh (×2)", "H*": "H to 3 Rh"}, "at_the_top": {"bonds_to_the_slab_Å": {"Rh1–Rh(s)": [2.57, 2.69, 2.95], "C4–Rh(s)": [2.53], "C6–Rh(s)": [2.13], "C8–Rh(s)": [2.24], "C10–Rh(s)": [2.21], "C12–Rh(s)": [1.89], "C14–Rh(s)": [2.09, 2.12, 2.44], "H16–Rh(s)": [1.7, 1.83, 1.86]}, "own_bonds_Å": {"C2–C4": 1.4, "C4–C6": 1.46, "C6–C8": 1.44, "C2–C10": 1.46, "C8–C10": 1.47, "Rh1–C12": 1.97, "C12–O13": 1.19, "Rh1–C14": 1.98, "C14–O15": 1.22}, "bader_charge_e": -0.62, "bader_charges_e": {"Rh1": 0.28, "C2": -0.03, "C4": -0.09, "C6": -0.07, "C8": -0.1, "C10": -0.09, "C12": 0.81, "O13": -1.09, "C14": 0.62, "O15": -1.06}, "work_function_eV": {"the_layer_alone": 5.48, "with_it": 4.97}, "wavenumbers_cm-1": "30i 20 50 69 85 90 126 146 150 157 198 263 281 324 326 392 428 445 558 562 567 632 708 739 756 785 803 814 862 893 945 961 1015 1032 1047 1226 1271 1302 1335 1394 1416 1539 1775 2950 3034 3068 3092 3115", "to_the_nearest_spectators_Å": ["C6–H(l) 2.52", "O15–H(l) 2.67", "Rh1–H(l) 2.97"]}}, "notes": ["Some of the clean face's values are from a cell of another width.", "The clean face's top is no saddle."], "doubts": ["Some of these results are doubtful; see the notes after them."], "notes_on_the_results": {"doubts": ["On PET-MAD 7 of 64 starts of RhCp(CO)2* on the clean face broke up, so it may split as it lands. Its state is only the lowest that stayed whole."]}, "run_times": ["a search for a fragment's layers with the learned potential PET-MAD (137 atoms): 1,607 s on 16 vCPUs (AMD EPYC).", "anneals by molecular dynamics, and relaxations with a learned potential, and not DFT (108 atoms): 67 s on one shared H100.", "relaxations with a learned potential, and not DFT (108 atoms): 1 s on one shared H100.", "rev-vdW-DF2 relaxation of a slab in our DFT code, 4 runs (108 atoms): 54 to 100 s each on 16 vCPUs (AMD EPYC, Intel Xeon).", "rev-vdW-DF2 single point on a slab in our DFT code, with a search for lower electronic states, 4 runs (108 to 124 atoms): 47 to 1,348 s each on 16 vCPUs (AMD EPYC).", "a search for a fragment's poses with the learned potential PET-MAD (115 atoms): 945 s on 16 vCPUs (AMD EPYC).", "a search for a step's saddles with the learned potential PET-MAD, 2 runs (116 to 124 atoms): 4,699 to 6,850 s each on 16 vCPUs (AMD EPYC).", "a search for a fragment's poses among spectators with the learned potential PET-MAD (123 atoms): 1,329 s on 16 vCPUs (AMD EPYC).", "rev-vdW-DF2 search for a saddle and its ends in our DFT code, with the learned potential PET-MAD choosing the steps (124 atoms): 17,765 s on 16 vCPUs (AMD EPYC).", "r²SCAN+rVV10 single point on a slab in our DFT code, with a search for lower electronic states, 2 runs (108 to 124 atoms): 353 to 524 s each on 16 vCPUs (AMD EPYC).", "optB88-vdW single point on a slab in our DFT code, with a search for lower electronic states, 2 runs (108 to 124 atoms): 99 to 170 s each on 16 vCPUs (AMD EPYC).", "RPBE single point on a slab in our DFT code, with a search for lower electronic states, 2 runs (108 to 124 atoms): 66 to 151 s each on 16 vCPUs (AMD EPYC).", "rev-vdW-DF2 relaxation of a held top in our DFT code, with the learned potential PET-MAD choosing the steps (124 atoms): 256 s on 16 vCPUs (AMD EPYC).", "rev-vdW-DF2 force constants of an adsorbate by finite differences in our DFT code, 3 runs (124 atoms): 1,371 to 2,186 s each on 16 vCPUs (AMD EPYC)."]}